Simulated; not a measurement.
{"formula": "TiMnCo2Ir2Al2", "space_group": "P-4m2", "property": "magnetic ground state among collinear orders", "method": {"name": "r²SCAN", "program": "dft", "known_error": "On metals of V to Ni other than oxides and halides in our tests, it told rightly whether a magnet has a net moment or is an antiferromagnet in 82 of 96, made strong magnets' net moments 14% too large on average, and gave moments to 13 of 22 that have no magnetic order. Its competing phases and elements may have used any of our builds. Put on one zero, their energies agreed within 0.13 meV per atom in nine of ten, but about one magnetic run in fifty ended in another state."}, "notes": ["The moments are spins alone, and a site's is that within a sphere whose radius is about 0.4 of its atom's shortest bond.", "A label such as Al1 counts that element's sites, in the structure's order.", "The values with spin–orbit coupling rest on a further run, with no atom moved and the spins started along c. All the others leave it out.", "The polarisation is averaged over about 0.1 eV.", "Moments that are too large can reverse the polarisation's sign, as they do in iron.", "In our tests r²SCAN made most magnetic metals' net moments too large, a few by over half. A weak moment can be several times too large, and even a large one may not be real."], "caution": "Some of these results are doubtful; see the notes after them.", "structure": {"cell": {"a": 4.169, "c": 6.015}, "sites": [["Ti", "1a", 0, 0, 0], ["Mn", "1c", 0.5, 0.5, 0.5], ["Co", "2g", 0, 0.5, 0.2529], ["Ir", "2g", 0, 0.5, 0.7497], ["Al", "1b", 0.5, 0.5, 0], ["Al", "1d", 0, 0, 0.5]], "relaxed_in": "r²SCAN", "starting_structure": "a calculated one from the Open Quantum Materials Database"}, "values": {"magnetic_order": "ferromagnetic", "kind_of_order_is_decided_in_this_method": true, "net_moment_μB_per_formula_unit": 5.02, "magnetisation_T": 0.56, "site_moments_μB": {"Ti": -0.32, "Mn": 3.38, "Co": 1.23, "Ir": 0.08, "Al1": -0.03, "Al2": -0.08}, "spin_polarisation_at_fermi_level_percent": 75, "with_spin_orbit": {"sizes_of_spin_moments_μB": {"Ti": 0.31, "Mn": 3.38, "Co": 1.24}, "net_spin_moment_μB_per_formula_unit": 5.05}, "without_it_on_the_same_k_points": {"sizes_of_spin_moments_μB": {"Ti": 0.32, "Mn": 3.38, "Co": 1.23}, "net_spin_moment_μB_per_formula_unit": 5.02}, "list_of_orders": [{"order": "parallel spins", "energy_meV_per_magnetic_atom": 0}, {"order": "spins opposed in none of the Co–Mn pairs at 2.56 Å, all of the Co–Co pairs at 4.24 Å and all of the Co–Mn pairs at 4.99 Å", "energy_meV_per_magnetic_atom": 45}, {"order": "spins opposed in 1/4 of the Co–Mn pairs at 2.56 Å, half of the Co–Co pairs at 4.24 Å and 1/4 of the Co–Mn pairs at 4.99 Å", "energy_meV_per_magnetic_atom": 99}, {"order": "spins opposed in all of the Co–Mn pairs at 2.56 Å, all of the Co–Co pairs at 4.24 Å and none of the Co–Mn pairs at 4.99 Å", "energy_meV_per_magnetic_atom": 304}, {"order": "Co opposed to Mn (spins opposed in all of the Co–Mn pairs at 2.56 Å, none of the Co–Co pairs at 4.24 Å and all of the Co–Mn pairs at 4.99 Å)", "energy_meV_per_magnetic_atom": 326}]}, "ground_state": {"method": "r²SCAN", "program": "dft", "energy_above_hull_meV_per_atom": 0}, "notes_on_the_results": {"notes": ["By their coarse meshes of k-points, the list's energies can be several meV off.", "The opposed moments on Ti are too small to count in the order's name, and over 0.5 μB they would make it ferrimagnetic.", "This is the lowest state found from ten collinear starts. The list's distances and energies, per Mn or Co atom, are from rougher runs with fewer k-points, on the structure relaxed from parallel spins. With the two compared states relaxed and with the full k-points, the best other state lies 41 meV per Mn or Co atom higher. The list leaves out further states, from +129 up.", "It isn't a half-metal: the minority spin has a gap of 0.80 eV, but the Fermi level lies 0.07 eV below it."]}}